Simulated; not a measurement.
{"material": "Sn on SiGe(001)", "family": "semiconductors under one contact", "design": {"semiconductor": "SiGe", "face": "(001)", "contact": "Sn"}, "name": "Sn on SiGe(001)", "semiconductor": "SiGe", "semiconductor_face": "(001)", "contact": "Sn", "contact_structure": "white tin", "contact_space_group": "I4_1/amd", "spin": "none, so any magnetic order is left out", "terminating_element": null, "segregated_element": null, "method": "Periodic cells of alternating semiconductor and contact, each with two interfaces and its own orientation of the contact, which takes the strain. The learned potential PET-MAD chose each cell's endings and arrangement. Our DFT code then relaxed all but the semiconductor's middle in r²SCAN (PAW, 480 eV). A barrier joins r²SCAN's Fermi level to the bulk's HSE06 band edges through the electrostatic potential in that middle, with spin–orbit coupling in the valence edge. It and the interface energy are means of the cell's two interfaces. The interface energy is against the bulk semiconductor and the strained contact, whose strain energy is the learned potential's, at the chemical potentials given, and against the pure element for any added atoms. A relaxation has settled once its forces are under 0.12 eV/Å and the next step promises under 0.03 eV, or once they are under 0.35 eV/Å and two steps have gained under 0.03 eV.", "check_against_measurements": {"summary": "The calculated electron barriers were compared with 84 published values, for cleanly laid metals and a few silicides on 16 semiconductors, and their difference between two semiconductors under one contact was 0.42 eV off (root mean square), or 0.38 eV without two partly finished cases. Diamond, SiC, GaN and ZnO were then set aside, as their barriers had been 0.6 to 1.2 eV off in separate checks of changing the contact, and on the other eleven it was 0.30 eV off, against 0.58 eV for predicting none, with barriers that were 0.16 eV too low on average, and nearly 0.4 eV on ZnS, ZnTe and CdTe. The difference between two contacts on one III–V crystal was worse than predicting none, and so was that between two nitrides or other such compounds on Si or Ge. On Ge, counting a later comparison, six of the seven contacts that were calculated under 0.35 eV measure 0.49 to 0.60. The ordered alloys, InAs, GaSb, AlSb, AlP, BP, BAs, BeTe, CdSe, the polar faces of CdS, compound contacts on any of these but Si and Ge, hole barriers, interface energies and the effect of changing the face are unchecked.", "properties": {"electron barrier": {"bar": "missed, with an error in a change of 0.42 eV, against a bar of 0.40 and 1.50 for predicting no change, once two partly finished cases are counted", "least_change_taken_as_resolved": "0.45 eV"}}, "failed": {"a barrier's change between two contacts on one III–V crystal": "an error in a change of 0.22 eV, against a bar of 0.40 and 0.17 for predicting no change", "a barrier's change between two nitrides or other such compounds on Si or Ge": "an error in a change of 0.36 eV, against a bar of 0.40 and 0.26 for predicting no change"}}, "notes": ["every interface is clean and at 0 K; the search lets the outer 3 to 4 Å of each crystal mix, which for a reactive metal can take up most or all of the contact, as that may be only 11 Å thick", "the search is short and can miss the lowest arrangement, and the barriers have no image lowering or band bending", "VASP supplied the band edges' small steps from the k-mesh to the true extrema, and the spin–orbit shift", "SiGe is an ordered crystal, which stands for the alloy with equal parts", "the k-mesh is shifted to leave out the zone's centre, so states at a band's very edge aren't sampled; a negative barrier means that the Fermi level lies in the band, and its size is rough"], "electron_barrier_eV": 0.8, "hole_barrier_eV": 0.24, "hse06_band_gap_eV": 1.03, "interface_energy_J_per_m2": 0.45, "values_are": "means over the cells", "cells_without_a_result": 0, "barrier_standard_error_eV": 0.07, "barrier_standard_error_is": "from the 0.14 eV by which such a contact's cells usually scatter", "chemical_potentials_against_the_elements_eV": {"Si": 0.01, "Ge": 0.01, "Sn": 0.0}, "cells": [{"contact_face": "(100)", "contact_strains_percent": [5.3, -2.7], "area_angstrom2": 76.9, "formula": "Ge49Si45Sn39", "electron_barrier_eV": 0.84, "hole_barrier_eV": 0.2, "interface_energy_J_per_m2": 0.41, "rough_electron_barriers_at_the_semiconductors_upper_and_lower_faces_from_the_field_in_its_middle_eV": [0.78, 0.9], "k_mesh": [4, 4, 1], "largest_force_eV_per_angstrom": 0.068, "relaxation_settled": true, "thickest_mixed_layer_angstrom": 0.0, "contact_atoms": 39, "contact_atoms_over_3.6_angstrom_from_the_semiconductors": 29, "structure_from_the_learned_potential": {"lattice_angstrom": [[3.921, 7.841, 0.0], [-7.841, 3.921, 0.0], [1.59, -5.014, 42.202]], "species": ["Sn", "Sn", "Sn", "Sn", "Sn", "Sn", "Sn", "Sn", "Sn", "Sn", "Sn", "Sn", "Sn", "Sn", "Sn", "Sn", "Ge", "Ge", "Ge", "Ge", "Si", "Si", "Si", "Si", "Si", "Ge", "Ge", "Ge", "Ge", "Ge", "Si", "Si", "Si", "Si", "Si", "Ge", "Ge", "Ge", "Ge", "Ge", "Si", "Si", "Si", "Si", "Si", "Ge", "Ge", "Ge", "Ge", "Ge", "Si", "Si", "Si", "Si", "Si", "Ge", "Ge", "Ge", "Ge", "Ge", "Si", "Si", "Si", "Si", "Si", "Ge", "Ge", "Ge", "Ge", "Ge", "Si", "Si", "Si", "Si", "Si", "Ge", "Ge", "Ge", "Ge", "Ge", "Si", "Si", "Si", "Si", "Si", "Ge", "Ge", "Ge", "Ge", "Ge", "Si", "Si", "Si", "Si", "Si", "Ge", "Ge", "Ge", "Ge", "Ge", "Si", "Si", "Si", "Si", "Si", "Ge", "Ge", "Ge", "Ge", "Ge", "Sn", "Sn", "Sn", "Sn", "Sn", "Sn", "Sn", "Sn", "Sn", "Sn", "Sn", "Sn", "Sn", "Sn", "Sn", "Sn", "Sn", "Sn", "Sn", "Sn", "Sn", "Sn", "Sn"], "cartesian_positions_angstrom": [[1.699, 7.911, -18.857], [-3.607, 2.988, -18.782], [-3.642, 9.371, -19.294], [-2.651, 6.46, -19.414], [-5.466, 5.379, -19.228], [1.55, 4.436, -19.945], [-0.836, 4.028, -18.336], [0.289, 1.586, -16.851], [-0.219, 6.418, -16.751], [-0.533, 9.417, -16.412], [-3.421, 10.396, -16.549], [2.028, 5.85, -14.944], [-1.96, 2.019, -14.918], [-5.341, 5.73, -14.956], [-2.41, 6.248, -14.84], [-5.857, 3.339, -13.358], [-1.944, 4.105, -13.266], [-5.827, 7.721, -13.239], [1.924, 7.85, -13.206], [-2.005, 8.321, -13.148], [0.022, 3.938, -11.902], [-0.03, 7.883, -11.825], [3.864, 7.806, -11.822], [-3.835, 3.865, -11.798], [-3.935, 7.918, -11.772], [0.006, 1.971, -10.476], [-3.917, 5.881, -10.457], [-0.004, 5.885, -10.462], [-3.861, 1.948, -10.364], [-3.975, 9.832, -10.347], [-5.882, 5.891, -9.063], [-1.96, 5.876, -9.055], [-1.955, 9.814, -9.029], [-1.912, 1.954, -9.002], [1.914, 5.893, -8.995], [-1.961, 7.84, -7.65], [-5.877, 3.936, -7.645], [-5.893, 7.834, -7.638], [-1.948, 3.929, -7.636], [1.96, 7.844, -7.606], [-0.011, 7.846, -6.24], [-3.917, 3.924, -6.25], [-3.923, 7.84, -6.252], [0.009, -0.001, -6.239], [0.001, 3.92, -6.238], [-3.921, 1.96, -4.852], [-3.921, 5.881, -4.852], [-3.921, 9.802, -4.852], [0.0, 1.96, -4.852], [0.0, 5.881, -4.852], [1.96, 5.881, -3.465], [-1.96, 1.96, -3.465], [-1.96, 5.881, -3.465], [-1.96, 9.802, -3.465], [-5.881, 5.881, -3.465], [1.96, 7.841, -2.079], [-1.96, 3.921, -2.079], [-1.96, 7.841, -2.079], [-5.881, 3.921, -2.079], [1.96, 3.921, -2.079], [-3.921, 7.841, -0.693], [0.0, 0.0, -0.693], [0.0, 3.921, -0.693], [0.0, 7.841, -0.693], [-3.921, 3.921, -0.693], [-3.921, 9.802, 0.693], [0.0, 1.96, 0.693], [0.0, 5.881, 0.693], [-3.921, 1.96, 0.693], [-3.921, 5.881, 0.693], [-1.96, 5.881, 2.079], [-1.96, 9.802, 2.079], [-5.881, 5.881, 2.079], [1.96, 5.881, 2.079], [-1.96, 1.96, 2.079], [-1.96, 7.841, 3.465], [-5.881, 3.921, 3.465], [1.96, 3.921, 3.465], [1.96, 7.841, 3.465], [-1.96, 3.921, 3.465], [0.0, 3.921, 4.852], [0.0, 7.841, 4.852], [-3.921, 3.921, 4.852], [-3.921, 7.841, 4.852], [0.0, 0.0, 4.852], [0.002, 5.88, 6.229], [-3.92, 1.963, 6.243], [-3.93, 5.881, 6.248], [-3.915, 9.8, 6.25], [0.004, 1.956, 6.244], [1.95, 5.877, 7.625], [-1.953, 5.87, 7.615], [-1.958, 1.955, 7.63], [-1.951, 9.806, 7.648], [-5.89, 5.879, 7.654], [-1.919, 3.918, 9.015], [1.93, 7.831, 9.012], [1.924, 3.934, 9.04], [-1.945, 7.817, 9.009], [-5.871, 3.922, 9.056], [-3.923, 7.825, 10.37], [-3.854, 3.925, 10.414], [3.878, 7.846, 10.406], [-0.011, 7.8, 10.451], [-0.015, 3.939, 10.5], [-3.9, 9.77, 11.731], [-3.898, 5.904, 11.772], [-3.916, 1.948, 11.766], [-0.039, 1.939, 11.829], [-0.052, 5.891, 11.934], [-5.861, 5.35, 13.416], [-1.963, 10.294, 13.412], [-2.016, 1.836, 13.546], [-2.064, 6.289, 13.609], [2.049, 5.604, 13.489], [-2.483, 4.026, 15.243], [2.572, 7.624, 15.399], [-1.686, 8.474, 15.593], [-5.927, 7.395, 15.395], [-4.782, 3.487, 16.958], [-7.285, 4.985, 17.166], [-0.349, 4.141, 17.054], [0.33, 6.978, 17.005], [-3.9, 8.097, 17.276], [-3.544, 5.63, 18.765], [0.58, 7.515, 19.806], [-2.186, 6.983, 21.251], [-0.488, 0.661, 19.926], [-5.682, 5.757, 20.744], [-1.33, 3.779, 19.857], [-4.527, 2.282, 19.587], [1.517, 4.777, 20.747], [-3.582, 9.507, 19.808]]}, "structure_relaxed_in_r2scan": {"lattice_angstrom": [[3.921, 7.841, 0.0], [-7.841, 3.921, 0.0], [1.519, -5.09, 42.221]], "species": ["Sn", "Sn", "Sn", "Sn", "Sn", "Sn", "Sn", "Sn", "Sn", "Sn", "Sn", "Sn", "Sn", "Sn", "Sn", "Sn", "Ge", "Ge", "Ge", "Ge", "Si", "Si", "Si", "Si", "Si", "Ge", "Ge", "Ge", "Ge", "Ge", "Si", "Si", "Si", "Si", "Si", "Ge", "Ge", "Ge", "Ge", "Ge", "Si", "Si", "Si", "Si", "Si", "Ge", "Ge", "Ge", "Ge", "Ge", "Si", "Si", "Si", "Si", "Si", "Ge", "Ge", "Ge", "Ge", "Ge", "Si", "Si", "Si", "Si", "Si", "Ge", "Ge", "Ge", "Ge", "Ge", "Si", "Si", "Si", "Si", "Si", "Ge", "Ge", "Ge", "Ge", "Ge", "Si", "Si", "Si", "Si", "Si", "Ge", "Ge", "Ge", "Ge", "Ge", "Si", "Si", "Si", "Si", "Si", "Ge", "Ge", "Ge", "Ge", "Ge", "Si", "Si", "Si", "Si", "Si", "Ge", "Ge", "Ge", "Ge", "Ge", "Sn", "Sn", "Sn", "Sn", "Sn", "Sn", "Sn", "Sn", "Sn", "Sn", "Sn", "Sn", "Sn", "Sn", "Sn", "Sn", "Sn", "Sn", "Sn", "Sn", "Sn", "Sn", "Sn"], "cartesian_positions_angstrom": [[1.746, 7.909, -18.796], [-3.6, 2.966, -18.724], [-3.624, 9.315, -19.244], [-2.714, 6.449, -19.384], [-5.459, 5.271, -19.268], [1.545, 4.49, -19.975], [-0.845, 4.064, -18.357], [0.215, 1.572, -16.862], [-0.198, 6.427, -16.731], [-0.546, 9.406, -16.352], [-3.463, 10.371, -16.533], [2.018, 5.834, -14.901], [-1.97, 2.022, -14.874], [-5.36, 5.706, -14.957], [-2.414, 6.255, -14.825], [-5.856, 3.309, -13.325], [-1.936, 4.118, -13.24], [-5.827, 7.693, -13.217], [1.922, 7.847, -13.179], [-1.997, 8.325, -13.128], [0.026, 3.936, -11.874], [-0.033, 7.877, -11.809], [3.865, 7.809, -11.805], [-3.833, 3.876, -11.783], [-3.924, 7.91, -11.762], [0.009, 1.969, -10.459], [-3.914, 5.884, -10.443], [-0.002, 5.886, -10.445], [-3.859, 1.95, -10.361], [-3.979, 9.829, -10.344], [-5.878, 5.89, -9.051], [-1.958, 5.873, -9.043], [-1.955, 9.812, -9.027], [-1.914, 1.951, -8.996], [1.917, 5.898, -8.984], [-1.958, 7.84, -7.647], [-5.878, 3.932, -7.642], [-5.892, 7.836, -7.634], [-1.95, 3.925, -7.632], [1.964, 7.847, -7.599], [-0.007, 7.847, -6.238], [-3.918, 3.923, -6.248], [-3.921, 7.84, -6.251], [0.01, -0.003, -6.236], [0.0, 3.92, -6.237], [-3.921, 1.96, -4.852], [-3.921, 5.881, -4.852], [-3.921, 9.802, -4.852], [0.0, 1.96, -4.852], [0.0, 5.881, -4.852], [1.96, 5.881, -3.465], [-1.96, 1.96, -3.465], [-1.96, 5.881, -3.465], [-1.96, 9.802, -3.465], [-5.881, 5.881, -3.465], [1.96, 7.841, -2.079], [-1.96, 3.921, -2.079], [-1.96, 7.841, -2.079], [-5.881, 3.921, -2.079], [1.96, 3.921, -2.079], [-3.921, 7.841, -0.693], [0.0, 0.0, -0.693], [0.0, 3.921, -0.693], [0.0, 7.841, -0.693], [-3.921, 3.921, -0.693], [-3.921, 9.802, 0.693], [0.0, 1.96, 0.693], [0.0, 5.881, 0.693], [-3.921, 1.96, 0.693], [-3.921, 5.881, 0.693], [-1.96, 5.881, 2.079], [-1.96, 9.802, 2.079], [-5.881, 5.881, 2.079], [1.96, 5.881, 2.079], [-1.96, 1.96, 2.079], [-1.96, 7.841, 3.465], [-5.881, 3.921, 3.465], [1.96, 3.921, 3.465], [1.96, 7.841, 3.465], [-1.96, 3.921, 3.465], [0.0, 3.921, 4.852], [0.0, 7.841, 4.852], [-3.921, 3.921, 4.852], [-3.921, 7.841, 4.852], [0.0, 0.0, 4.852], [0.004, 5.88, 6.223], [-3.919, 1.965, 6.241], [-3.926, 5.88, 6.246], [-3.912, 9.8, 6.248], [0.004, 1.955, 6.24], [1.953, 5.879, 7.617], [-1.946, 5.871, 7.608], [-1.956, 1.959, 7.625], [-1.948, 9.805, 7.647], [-5.888, 5.882, 7.648], [-1.918, 3.922, 9.006], [1.939, 7.834, 9.002], [1.931, 3.94, 9.027], [-1.94, 7.813, 9.001], [-5.867, 3.926, 9.054], [-3.918, 7.829, 10.351], [-3.847, 3.931, 10.407], [3.88, 7.847, 10.4], [-0.002, 7.8, 10.433], [-0.005, 3.943, 10.481], [-3.898, 9.766, 11.713], [-3.894, 5.917, 11.757], [-3.901, 1.946, 11.743], [-0.038, 1.948, 11.809], [-0.031, 5.895, 11.919], [-5.856, 5.349, 13.384], [-1.954, 10.299, 13.366], [-2.009, 1.873, 13.526], [-2.049, 6.287, 13.573], [2.068, 5.624, 13.478], [-2.498, 4.048, 15.245], [2.572, 7.667, 15.379], [-1.706, 8.47, 15.54], [-5.96, 7.384, 15.384], [-4.786, 3.458, 16.963], [-7.275, 4.983, 17.179], [-0.346, 4.192, 17.051], [0.338, 7.025, 16.973], [-3.894, 8.02, 17.236], [-3.558, 5.592, 18.798], [0.61, 7.573, 19.799], [-2.238, 6.824, 21.271], [-0.498, 0.726, 19.943], [-5.697, 5.767, 20.765], [-1.143, 3.88, 19.924], [-4.721, 2.194, 19.602], [1.6, 4.775, 20.788], [-3.688, 9.597, 19.642]]}}, {"contact_face": "(100)", "contact_strains_percent": [2.0, -3.5], "area_angstrom2": 92.2, "formula": "Ge60Si54Sn42", "electron_barrier_eV": 0.79, "hole_barrier_eV": 0.25, "interface_energy_J_per_m2": 0.55, "k_mesh": [4, 4, 1], "largest_force_eV_per_angstrom": 0.093, "relaxation_settled": true, "thickest_mixed_layer_angstrom": 0.0, "contact_atoms": 42, "contact_atoms_over_3.6_angstrom_from_the_semiconductors": 30, "structure_from_the_learned_potential": {"lattice_angstrom": [[3.921, 7.841, 0.0], [-7.841, 7.841, 0.0], [-0.277, -0.267, 39.993]], "species": ["Sn", "Sn", "Sn", "Sn", "Sn", "Sn", "Ge", "Ge", "Ge", "Ge", "Ge", "Ge", "Si", "Si", "Si", "Si", "Si", "Si", "Ge", "Ge", "Ge", "Ge", "Ge", "Ge", "Si", "Si", "Si", "Si", "Si", "Si", "Ge", "Ge", "Ge", "Ge", "Ge", "Ge", "Si", "Si", "Si", "Si", "Si", "Si", "Ge", "Ge", "Ge", "Ge", "Ge", "Ge", "Si", "Si", "Si", "Si", "Si", "Si", "Ge", "Ge", "Ge", "Ge", "Ge", "Ge", "Si", "Si", "Si", "Si", "Si", "Si", "Ge", "Ge", "Ge", "Ge", "Ge", "Ge", "Si", "Si", "Si", "Si", "Si", "Si", "Ge", "Ge", "Ge", "Ge", "Ge", "Ge", "Si", "Si", "Si", "Si", "Si", "Si", "Ge", "Ge", "Ge", "Ge", "Ge", "Ge", "Si", "Si", "Si", "Si", "Si", "Si", "Ge", "Ge", "Ge", "Ge", "Ge", "Ge", "Si", "Si", "Si", "Si", "Si", "Si", "Ge", "Ge", "Ge", "Ge", "Ge", "Ge", "Sn", "Sn", "Sn", "Sn", "Sn", "Sn", "Sn", "Sn", "Sn", "Sn", "Sn", "Sn", "Sn", "Sn", "Sn", "Sn", "Sn", "Sn", "Sn", "Sn", "Sn", "Sn", "Sn", "Sn", "Sn", "Sn", "Sn", "Sn", "Sn", "Sn", "Sn", "Sn", "Sn", "Sn", "Sn", "Sn"], "cartesian_positions_angstrom": [[-6.663, 9.796, -15.064], [1.269, 5.875, -14.743], [-5.064, 5.913, -15.093], [-1.711, 5.935, -14.782], [1.665, 9.765, -14.82], [-1.294, 9.818, -14.753], [-5.876, 7.84, -13.369], [1.883, 3.816, -13.253], [-1.873, 11.896, -13.268], [1.924, 7.81, -13.11], [-1.96, 3.916, -13.124], [-1.927, 7.907, -13.093], [-3.914, 11.773, -11.957], [-3.874, 15.629, -11.88], [-3.97, 7.911, -11.87], [0.008, 3.885, -11.772], [-3.929, 3.966, -11.773], [0.002, 7.849, -11.7], [-3.922, 13.689, -10.468], [0.008, 1.903, -10.425], [-3.917, 9.854, -10.466], [-3.926, 5.948, -10.425], [-0.004, 5.855, -10.367], [0.005, 9.84, -10.365], [-5.869, 9.807, -9.045], [-1.972, 13.726, -9.047], [1.979, 5.87, -9.026], [-1.979, 9.823, -9.025], [1.979, 9.795, -9.01], [-1.977, 5.897, -9.01], [-5.879, 7.844, -7.648], [-5.876, 11.756, -7.633], [-1.966, 11.776, -7.633], [1.967, 7.832, -7.628], [-1.966, 7.858, -7.628], [-1.96, 3.924, -7.629], [0.007, 0.003, -6.244], [0.003, 3.924, -6.243], [-0.0, 7.843, -6.244], [-3.924, 3.92, -6.243], [-3.926, 7.841, -6.243], [-3.922, 11.763, -6.239], [0.0, 1.96, -4.852], [0.0, 5.881, -4.852], [0.0, 9.802, -4.852], [-3.921, 5.881, -4.852], [-3.921, 9.802, -4.852], [-3.921, 13.722, -4.852], [-1.96, 13.722, -3.465], [-5.881, 9.802, -3.465], [1.96, 5.881, -3.465], [1.96, 9.802, -3.465], [-1.96, 5.881, -3.465], [-1.96, 9.802, -3.465], [-5.881, 7.841, -2.079], [1.96, 3.921, -2.079], [1.96, 7.841, -2.079], [-1.96, 3.921, -2.079], [-1.96, 7.841, -2.079], [-1.96, 11.762, -2.079], [-3.921, 3.921, -0.693], [-3.921, 7.841, -0.693], [-3.921, 11.762, -0.693], [0.0, 0.0, -0.693], [0.0, 3.921, -0.693], [0.0, 7.841, -0.693], [-3.921, 5.881, 0.693], [-3.921, 9.802, 0.693], [-3.921, 13.722, 0.693], [0.0, 1.96, 0.693], [0.0, 5.881, 0.693], [0.0, 9.802, 0.693], [1.96, 9.802, 2.079], [-1.96, 5.881, 2.079], [-1.96, 9.802, 2.079], [-5.881, 5.881, 2.079], [-5.881, 9.802, 2.079], [1.96, 5.881, 2.079], [-1.96, 3.921, 3.465], [-1.96, 7.841, 3.465], [-1.96, 11.762, 3.465], [-5.881, 7.841, 3.465], [1.96, 3.921, 3.465], [1.96, 7.841, 3.465], [0.0, 0.0, 4.852], [0.0, 3.921, 4.852], [0.0, 7.841, 4.852], [-3.921, 3.921, 4.852], [-3.921, 7.841, 4.852], [-3.921, 11.762, 4.852], [0.003, 1.952, 6.248], [0.002, 5.887, 6.243], [0.0, 9.79, 6.244], [-3.92, 5.887, 6.239], [-3.921, 9.792, 6.239], [-3.923, 13.73, 6.243], [-1.965, 9.781, 7.633], [-5.879, 5.903, 7.631], [1.958, 5.891, 7.641], [1.958, 9.775, 7.638], [-1.962, 5.89, 7.633], [-5.873, 9.782, 7.641], [-1.961, 11.764, 8.973], [-1.964, 3.912, 8.985], [-5.878, 11.756, 8.997], [-1.967, 7.832, 9.061], [-5.876, 7.839, 9.075], [1.962, 7.831, 9.076], [-0.008, 3.888, 10.374], [-3.906, 11.781, 10.378], [-0.011, 11.76, 10.37], [-3.913, 15.67, 10.501], [-0.013, 7.832, 10.478], [-3.916, 7.829, 10.502], [-0.015, 5.822, 11.764], [-0.02, 1.968, 11.828], [-3.908, 9.848, 11.776], [-3.974, 5.827, 11.823], [-0.001, 9.83, 11.783], [-3.854, 13.693, 11.838], [-5.855, 10.318, 13.444], [-1.963, 5.295, 13.422], [1.951, 5.346, 13.403], [-1.992, 2.382, 13.52], [-1.962, 10.351, 13.448], [-1.954, 13.296, 13.653], [1.594, 5.942, 16.204], [1.092, 8.996, 16.103], [-0.035, 11.882, 16.5], [-4.717, 7.116, 16.121], [-5.334, 10.14, 16.293], [-3.213, 12.447, 16.502], [4.057, 7.819, 16.492], [-0.447, 3.192, 16.48], [-1.575, 6.164, 16.154], [-2.098, 9.234, 16.128], [4.011, 8.033, 19.365], [-0.642, 3.349, 19.374], [-1.504, 6.455, 19.257], [-2.244, 9.584, 19.279], [-3.05, 12.716, 19.525], [-4.62, 6.965, 19.193], [-5.363, 10.095, 19.589], [1.693, 5.452, 19.348], [0.924, 8.588, 19.239], [0.134, 11.678, 19.367], [-5.211, 10.286, 22.618], [1.644, 5.7, 22.452], [1.063, 8.803, 22.293], [0.064, 11.814, 22.258], [-4.595, 7.232, 22.176], [-2.166, 9.326, 22.429], [-3.127, 12.545, 22.561], [4.038, 7.788, 22.282], [-0.61, 3.226, 22.298], [-1.636, 6.22, 22.328]]}, "structure_relaxed_in_r2scan": {"lattice_angstrom": [[3.921, 7.841, 0.0], [-7.841, 7.841, 0.0], [-0.22, -0.239, 40.108]], "species": ["Sn", "Sn", "Sn", "Sn", "Sn", "Sn", "Ge", "Ge", "Ge", "Ge", "Ge", "Ge", "Si", "Si", "Si", "Si", "Si", "Si", "Ge", "Ge", "Ge", "Ge", "Ge", "Ge", "Si", "Si", "Si", "Si", "Si", "Si", "Ge", "Ge", "Ge", "Ge", "Ge", "Ge", "Si", "Si", "Si", "Si", "Si", "Si", "Ge", "Ge", "Ge", "Ge", "Ge", "Ge", "Si", "Si", "Si", "Si", "Si", "Si", "Ge", "Ge", "Ge", "Ge", "Ge", "Ge", "Si", "Si", "Si", "Si", "Si", "Si", "Ge", "Ge", "Ge", "Ge", "Ge", "Ge", "Si", "Si", "Si", "Si", "Si", "Si", "Ge", "Ge", "Ge", "Ge", "Ge", "Ge", "Si", "Si", "Si", "Si", "Si", "Si", "Ge", "Ge", "Ge", "Ge", "Ge", "Ge", "Si", "Si", "Si", "Si", "Si", "Si", "Ge", "Ge", "Ge", "Ge", "Ge", "Ge", "Si", "Si", "Si", "Si", "Si", "Si", "Ge", "Ge", "Ge", "Ge", "Ge", "Ge", "Sn", "Sn", "Sn", "Sn", "Sn", "Sn", "Sn", "Sn", "Sn", "Sn", "Sn", "Sn", "Sn", "Sn", "Sn", "Sn", "Sn", "Sn", "Sn", "Sn", "Sn", "Sn", "Sn", "Sn", "Sn", "Sn", "Sn", "Sn", "Sn", "Sn", "Sn", "Sn", "Sn", "Sn", "Sn", "Sn"], "cartesian_positions_angstrom": [[-6.671, 9.752, -14.993], [1.244, 5.843, -14.723], [-5.042, 5.932, -15.035], [-1.759, 5.936, -14.758], [1.695, 9.764, -14.808], [-1.298, 9.844, -14.75], [-5.863, 7.822, -13.294], [1.91, 3.801, -13.225], [-1.914, 11.9, -13.246], [1.946, 7.786, -13.115], [-1.959, 3.91, -13.108], [-1.934, 7.927, -13.09], [-3.917, 11.77, -11.901], [-3.877, 15.622, -11.847], [-3.95, 7.913, -11.828], [0.017, 3.884, -11.765], [-3.94, 3.964, -11.774], [0.01, 7.849, -11.714], [-3.927, 13.69, -10.43], [0.008, 1.908, -10.414], [-3.912, 9.85, -10.425], [-3.922, 5.937, -10.411], [-0.004, 5.858, -10.37], [0.006, 9.836, -10.369], [-5.874, 9.808, -9.03], [-1.966, 13.724, -9.031], [1.968, 5.87, -9.013], [-1.965, 9.819, -9.01], [1.976, 9.798, -9.009], [-1.971, 5.892, -9.006], [-5.879, 7.844, -7.64], [-5.88, 11.757, -7.625], [-1.96, 11.774, -7.625], [1.963, 7.836, -7.626], [-1.963, 7.852, -7.624], [-1.958, 3.923, -7.626], [0.004, 0.002, -6.243], [0.002, 3.923, -6.239], [0.001, 7.842, -6.24], [-3.92, 3.92, -6.24], [-3.924, 7.84, -6.242], [-3.92, 11.762, -6.238], [0.0, 1.96, -4.852], [0.0, 5.881, -4.852], [0.0, 9.802, -4.852], [-3.921, 5.881, -4.852], [-3.921, 9.802, -4.852], [-3.921, 13.722, -4.852], [-1.96, 13.722, -3.465], [-5.881, 9.802, -3.465], [1.96, 5.881, -3.465], [1.96, 9.802, -3.465], [-1.96, 5.881, -3.465], [-1.96, 9.802, -3.465], [-5.881, 7.841, -2.079], [1.96, 3.921, -2.079], [1.96, 7.841, -2.079], [-1.96, 3.921, -2.079], [-1.96, 7.841, -2.079], [-1.96, 11.762, -2.079], [-3.921, 3.921, -0.693], [-3.921, 7.841, -0.693], [-3.921, 11.762, -0.693], [0.0, 0.0, -0.693], [0.0, 3.921, -0.693], [0.0, 7.841, -0.693], [-3.921, 5.881, 0.693], [-3.921, 9.802, 0.693], [-3.921, 13.722, 0.693], [0.0, 1.96, 0.693], [0.0, 5.881, 0.693], [0.0, 9.802, 0.693], [1.96, 9.802, 2.079], [-1.96, 5.881, 2.079], [-1.96, 9.802, 2.079], [-5.881, 5.881, 2.079], [-5.881, 9.802, 2.079], [1.96, 5.881, 2.079], [-1.96, 3.921, 3.465], [-1.96, 7.841, 3.465], [-1.96, 11.762, 3.465], [-5.881, 7.841, 3.465], [1.96, 3.921, 3.465], [1.96, 7.841, 3.465], [0.0, 0.0, 4.852], [0.0, 3.921, 4.852], [0.0, 7.841, 4.852], [-3.921, 3.921, 4.852], [-3.921, 7.841, 4.852], [-3.921, 11.762, 4.852], [-0.002, 1.952, 6.238], [-0.001, 5.887, 6.234], [-0.004, 9.791, 6.235], [-3.922, 5.887, 6.23], [-3.925, 9.793, 6.231], [-3.927, 13.73, 6.233], [-1.969, 9.785, 7.616], [-5.884, 5.897, 7.609], [1.956, 5.886, 7.624], [1.954, 9.78, 7.621], [-1.963, 5.88, 7.615], [-5.879, 9.786, 7.622], [-1.968, 11.767, 8.952], [-1.969, 3.91, 8.974], [-5.884, 11.755, 8.98], [-1.978, 7.826, 9.019], [-5.882, 7.836, 9.034], [1.958, 7.833, 9.038], [-0.009, 3.893, 10.348], [-3.911, 11.77, 10.342], [-0.022, 11.764, 10.335], [-3.919, 15.669, 10.454], [-0.023, 7.829, 10.426], [-3.924, 7.817, 10.454], [-0.036, 5.84, 11.726], [-0.016, 1.96, 11.783], [-3.899, 9.825, 11.722], [-3.971, 5.832, 11.787], [-0.022, 9.82, 11.718], [-3.878, 13.696, 11.777], [-5.843, 10.331, 13.391], [-1.97, 5.274, 13.41], [1.936, 5.334, 13.365], [-2.01, 2.392, 13.445], [-1.962, 10.367, 13.413], [-1.986, 13.274, 13.594], [1.56, 5.973, 16.158], [1.16, 9.057, 16.036], [-0.064, 11.881, 16.481], [-4.765, 7.052, 16.075], [-5.319, 10.076, 16.206], [-3.215, 12.507, 16.463], [4.05, 7.853, 16.54], [-0.371, 3.185, 16.473], [-1.59, 6.169, 16.134], [-2.056, 9.243, 16.105], [4.01, 8.026, 19.45], [-0.675, 3.339, 19.382], [-1.476, 6.466, 19.31], [-2.23, 9.602, 19.264], [-3.064, 12.7, 19.546], [-4.599, 7.018, 19.249], [-5.386, 10.138, 19.769], [1.642, 5.449, 19.428], [0.903, 8.598, 19.343], [0.15, 11.734, 19.372], [-5.175, 10.256, 22.787], [1.624, 5.714, 22.58], [1.078, 8.821, 22.412], [0.028, 11.826, 22.297], [-4.609, 7.197, 22.263], [-2.097, 9.337, 22.557], [-3.086, 12.601, 22.681], [4.067, 7.853, 22.437], [-0.569, 3.221, 22.34], [-1.652, 6.19, 22.47]]}}, {"contact_face": "(110)", "contact_strains_percent": [6.7, -6.8], "area_angstrom2": 92.2, "formula": "Ge61Si54Sn55", "electron_barrier_eV": 0.79, "hole_barrier_eV": 0.25, "interface_energy_J_per_m2": 0.39, "k_mesh": [4, 4, 1], "largest_force_eV_per_angstrom": 0.062, "relaxation_settled": true, "thickest_mixed_layer_angstrom": 0.0, "contact_atoms": 55, "contact_atoms_over_3.6_angstrom_from_the_semiconductors": 42, "structure_from_the_learned_potential": {"lattice_angstrom": [[3.921, 7.841, 0.0], [-7.841, 7.841, 0.0], [-3.185, 0.497, 44.627]], "species": ["Sn", "Sn", "Sn", "Sn", "Sn", "Sn", "Sn", "Sn", "Sn", "Sn", "Sn", "Sn", "Sn", "Ge", "Ge", "Ge", "Ge", "Ge", "Ge", "Si", "Si", "Si", "Si", "Si", "Si", "Ge", "Ge", "Ge", "Ge", "Ge", "Ge", "Si", "Si", "Si", "Si", "Si", "Si", "Ge", "Ge", "Ge", "Ge", "Ge", "Ge", "Si", "Si", "Si", "Si", "Si", "Si", "Ge", "Ge", "Ge", "Ge", "Ge", "Ge", "Si", "Si", "Si", "Si", "Si", "Si", "Ge", "Ge", "Ge", "Ge", "Ge", "Ge", "Si", "Si", "Si", "Si", "Si", "Si", "Ge", "Ge", "Ge", "Ge", "Ge", "Ge", "Si", "Si", "Si", "Si", "Si", "Si", "Ge", "Ge", "Ge", "Ge", "Ge", "Ge", "Si", "Si", "Si", "Si", "Si", "Si", "Ge", "Ge", "Ge", "Ge", "Ge", "Ge", "Si", "Si", "Si", "Si", "Si", "Si", "Ge", "Ge", "Ge", "Ge", "Ge", "Ge", "Si", "Si", "Si", "Si", "Si", "Si", "Ge", "Ge", "Ge", "Ge", "Ge", "Ge", "Ge", "Sn", "Sn", "Sn", "Sn", "Sn", "Sn", "Sn", "Sn", "Sn", "Sn", "Sn", "Sn", "Sn", "Sn", "Sn", "Sn", "Sn", "Sn", "Sn", "Sn", "Sn", "Sn", "Sn", "Sn", "Sn", "Sn", "Sn", "Sn", "Sn", "Sn", "Sn", "Sn", "Sn", "Sn", "Sn", "Sn", "Sn", "Sn", "Sn", "Sn", "Sn", "Sn"], "cartesian_positions_angstrom": [[-4.728, 10.314, -17.785], [-5.707, 5.892, -17.727], [-2.307, 4.07, -17.44], [-2.022, 8.922, -17.491], [-4.503, 14.686, -17.49], [-0.441, 1.881, -16.669], [-0.339, 6.577, -16.652], [-5.835, 9.839, -15.111], [1.995, 5.97, -15.04], [-1.477, 9.77, -14.807], [-5.297, 5.884, -14.884], [-2.424, 5.823, -14.77], [1.397, 9.77, -14.714], [1.932, 3.943, -13.345], [-5.838, 7.903, -13.293], [-1.919, 11.787, -13.196], [-1.94, 7.829, -13.116], [-2.005, 3.893, -13.085], [1.932, 7.774, -13.134], [-3.948, 11.794, -11.916], [-7.805, 7.854, -11.884], [0.025, 3.924, -11.854], [-3.932, 7.909, -11.816], [0.001, 7.776, -11.742], [-0.023, 11.771, -11.72], [-3.908, 13.735, -10.469], [0.025, 1.959, -10.453], [-3.926, 9.864, -10.435], [-3.94, 5.933, -10.396], [0.004, 5.832, -10.373], [-0.006, 9.776, -10.378], [1.986, 5.877, -9.032], [-1.939, 1.96, -9.036], [-5.879, 9.821, -9.033], [-1.978, 13.733, -9.024], [-1.973, 5.877, -9.01], [-1.975, 9.812, -9.017], [1.97, 7.841, -7.642], [-5.887, 7.854, -7.639], [-1.966, 7.845, -7.63], [-1.962, 11.771, -7.629], [-1.962, 3.913, -7.629], [-5.872, 11.767, -7.629], [0.0, 0.003, -6.242], [0.002, 3.924, -6.244], [0.003, 7.844, -6.248], [-3.922, 3.92, -6.241], [-3.928, 7.841, -6.243], [-3.919, 11.762, -6.238], [0.0, 1.96, -4.852], [0.0, 5.881, -4.852], [0.0, 9.802, -4.852], [-3.921, 5.881, -4.852], [-3.921, 9.802, -4.852], [-3.921, 13.722, -4.852], [-1.96, 13.722, -3.465], [-5.881, 9.802, -3.465], [1.96, 5.881, -3.465], [1.96, 9.802, -3.465], [-1.96, 5.881, -3.465], [-1.96, 9.802, -3.465], [-5.881, 7.841, -2.079], [1.96, 3.921, -2.079], [1.96, 7.841, -2.079], [-1.96, 3.921, -2.079], [-1.96, 7.841, -2.079], [-1.96, 11.762, -2.079], [-3.921, 3.921, -0.693], [-3.921, 7.841, -0.693], [-3.921, 11.762, -0.693], [0.0, 0.0, -0.693], [0.0, 3.921, -0.693], [0.0, 7.841, -0.693], [-3.921, 5.881, 0.693], [-3.921, 9.802, 0.693], [-3.921, 13.722, 0.693], [0.0, 1.96, 0.693], [0.0, 5.881, 0.693], [0.0, 9.802, 0.693], [1.96, 9.802, 2.079], [-1.96, 5.881, 2.079], [-1.96, 9.802, 2.079], [-5.881, 5.881, 2.079], [-5.881, 9.802, 2.079], [1.96, 5.881, 2.079], [-1.96, 3.921, 3.465], [-1.96, 7.841, 3.465], [-1.96, 11.762, 3.465], [-5.881, 7.841, 3.465], [1.96, 3.921, 3.465], [1.96, 7.841, 3.465], [0.0, 0.0, 4.852], [0.0, 3.921, 4.852], [0.0, 7.841, 4.852], [-3.921, 3.921, 4.852], [-3.921, 7.841, 4.852], [-3.921, 11.762, 4.852], [0.001, 1.965, 6.238], [0.002, 5.882, 6.247], [-0.001, 9.794, 6.249], [-3.917, 5.884, 6.241], [-3.922, 9.798, 6.251], [-3.925, 13.716, 6.23], [-1.971, 13.715, 7.612], [1.968, 9.796, 7.634], [1.97, 5.877, 7.632], [-5.89, 9.804, 7.641], [-1.961, 5.884, 7.641], [-1.962, 9.782, 7.651], [-1.946, 11.766, 9.012], [-5.932, 7.822, 9.006], [-1.981, 3.916, 9.022], [2.014, 7.835, 9.026], [1.967, 3.928, 9.033], [-1.964, 7.824, 9.063], [-3.889, 11.779, 10.418], [-4.003, 7.804, 10.397], [0.068, 7.841, 10.402], [-0.023, 3.913, 10.406], [-0.011, 11.76, 10.447], [-3.908, 15.66, 10.513], [-3.97, 9.783, 11.712], [0.05, 5.875, 11.756], [0.008, 9.789, 11.79], [-3.994, 5.873, 11.837], [0.063, 1.991, 11.836], [-3.893, 13.672, 11.918], [-1.952, 13.596, 13.425], [-2.022, 9.308, 13.373], [-1.938, 6.402, 13.375], [-5.798, 10.23, 13.55], [-1.946, 2.053, 13.517], [1.902, 5.414, 13.582], [-5.609, 7.793, 15.149], [-2.042, 11.466, 15.251], [1.57, 7.753, 15.341], [-1.946, 4.353, 15.371], [0.617, 4.481, 16.755], [-4.475, 11.209, 16.932], [-7.839, 7.789, 16.919], [-0.164, 9.707, 16.708], [-3.645, 6.376, 16.787], [-4.088, 13.453, 18.814], [-4.659, 9.063, 19.037], [-1.254, 12.71, 18.784], [0.793, 6.611, 18.809], [0.309, 2.173, 18.752], [-1.894, 8.079, 18.411], [-2.475, 3.37, 18.67], [-7.44, 7.566, 21.093], [-4.101, 10.747, 21.375], [-4.574, 6.526, 21.142], [1.632, 8.995, 20.737], [1.126, 4.394, 20.911], [-1.217, 10.198, 20.57], [-1.712, 5.792, 20.497], [2.028, 6.527, 22.967], [-6.504, 9.568, 23.209], [-3.063, 12.866, 23.215], [-0.767, 7.658, 22.653], [-1.242, 3.352, 22.632], [-3.627, 8.362, 23.356], [-4.138, 4.05, 22.966], [2.636, 8.914, 24.936], [-5.693, 12.081, 25.01], [-6.44, 7.254, 25.326], [-0.3, 9.598, 24.901], [-0.761, 5.423, 24.951], [-3.121, 10.527, 25.397], [-3.621, 5.943, 25.259]]}, "structure_relaxed_in_r2scan": {"lattice_angstrom": [[3.921, 7.841, 0.0], [-7.841, 7.841, 0.0], [-3.105, 0.36, 44.721]], "species": ["Sn", "Sn", "Sn", "Sn", "Sn", "Sn", "Sn", "Sn", "Sn", "Sn", "Sn", "Sn", "Sn", "Ge", "Ge", "Ge", "Ge", "Ge", "Ge", "Si", "Si", "Si", "Si", "Si", "Si", "Ge", "Ge", "Ge", "Ge", "Ge", "Ge", "Si", "Si", "Si", "Si", "Si", "Si", "Ge", "Ge", "Ge", "Ge", "Ge", "Ge", "Si", "Si", "Si", "Si", "Si", "Si", "Ge", "Ge", "Ge", "Ge", "Ge", "Ge", "Si", "Si", "Si", "Si", "Si", "Si", "Ge", "Ge", "Ge", "Ge", "Ge", "Ge", "Si", "Si", "Si", "Si", "Si", "Si", "Ge", "Ge", "Ge", "Ge", "Ge", "Ge", "Si", "Si", "Si", "Si", "Si", "Si", "Ge", "Ge", "Ge", "Ge", "Ge", "Ge", "Si", "Si", "Si", "Si", "Si", "Si", "Ge", "Ge", "Ge", "Ge", "Ge", "Ge", "Si", "Si", "Si", "Si", "Si", "Si", "Ge", "Ge", "Ge", "Ge", "Ge", "Ge", "Si", "Si", "Si", "Si", "Si", "Si", "Ge", "Ge", "Ge", "Ge", "Ge", "Ge", "Ge", "Sn", "Sn", "Sn", "Sn", "Sn", "Sn", "Sn", "Sn", "Sn", "Sn", "Sn", "Sn", "Sn", "Sn", "Sn", "Sn", "Sn", "Sn", "Sn", "Sn", "Sn", "Sn", "Sn", "Sn", "Sn", "Sn", "Sn", "Sn", "Sn", "Sn", "Sn", "Sn", "Sn", "Sn", "Sn", "Sn", "Sn", "Sn", "Sn", "Sn", "Sn", "Sn"], "cartesian_positions_angstrom": [[-4.714, 10.364, -17.662], [-5.751, 5.916, -17.688], [-2.279, 4.045, -17.432], [-2.06, 8.956, -17.368], [-4.571, 14.73, -17.464], [-0.438, 1.868, -16.613], [-0.35, 6.606, -16.597], [-5.867, 9.834, -15.018], [1.995, 5.944, -14.996], [-1.436, 9.773, -14.73], [-5.331, 5.868, -14.851], [-2.47, 5.832, -14.759], [1.425, 9.769, -14.646], [1.935, 3.938, -13.276], [-5.839, 7.87, -13.253], [-1.935, 11.788, -13.166], [-1.936, 7.819, -13.1], [-1.988, 3.919, -13.077], [1.95, 7.754, -13.113], [-3.945, 11.784, -11.87], [-7.802, 7.843, -11.848], [0.019, 3.929, -11.816], [-3.927, 7.891, -11.794], [0.01, 7.756, -11.73], [-0.015, 11.768, -11.722], [-3.903, 13.728, -10.439], [0.02, 1.956, -10.436], [-3.924, 9.848, -10.415], [-3.936, 5.916, -10.388], [0.007, 5.831, -10.348], [-0.006, 9.773, -10.388], [1.988, 5.874, -9.014], [-1.947, 1.953, -9.03], [-5.88, 9.814, -9.022], [-1.968, 13.728, -9.011], [-1.972, 5.874, -8.999], [-1.966, 9.803, -9.013], [1.972, 7.84, -7.632], [-5.885, 7.85, -7.63], [-1.966, 7.842, -7.623], [-1.957, 11.764, -7.626], [-1.964, 3.909, -7.627], [-5.87, 11.762, -7.621], [0.002, 0.003, -6.238], [0.002, 3.923, -6.242], [0.004, 7.843, -6.244], [-3.92, 3.917, -6.237], [-3.925, 7.84, -6.239], [-3.914, 11.759, -6.236], [0.0, 1.96, -4.852], [0.0, 5.881, -4.852], [0.0, 9.802, -4.852], [-3.921, 5.881, -4.852], [-3.921, 9.802, -4.852], [-3.921, 13.722, -4.852], [-1.96, 13.722, -3.465], [-5.881, 9.802, -3.465], [1.96, 5.881, -3.465], [1.96, 9.802, -3.465], [-1.96, 5.881, -3.465], [-1.96, 9.802, -3.465], [-5.881, 7.841, -2.079], [1.96, 3.921, -2.079], [1.96, 7.841, -2.079], [-1.96, 3.921, -2.079], [-1.96, 7.841, -2.079], [-1.96, 11.762, -2.079], [-3.921, 3.921, -0.693], [-3.921, 7.841, -0.693], [-3.921, 11.762, -0.693], [0.0, 0.0, -0.693], [0.0, 3.921, -0.693], [0.0, 7.841, -0.693], [-3.921, 5.881, 0.693], [-3.921, 9.802, 0.693], [-3.921, 13.722, 0.693], [0.0, 1.96, 0.693], [0.0, 5.881, 0.693], [0.0, 9.802, 0.693], [1.96, 9.802, 2.079], [-1.96, 5.881, 2.079], [-1.96, 9.802, 2.079], [-5.881, 5.881, 2.079], [-5.881, 9.802, 2.079], [1.96, 5.881, 2.079], [-1.96, 3.921, 3.465], [-1.96, 7.841, 3.465], [-1.96, 11.762, 3.465], [-5.881, 7.841, 3.465], [1.96, 3.921, 3.465], [1.96, 7.841, 3.465], [0.0, 0.0, 4.852], [0.0, 3.921, 4.852], [0.0, 7.841, 4.852], [-3.921, 3.921, 4.852], [-3.921, 7.841, 4.852], [-3.921, 11.762, 4.852], [0.007, 1.969, 6.228], [0.003, 5.885, 6.24], [0.0, 9.794, 6.239], [-3.915, 5.886, 6.231], [-3.918, 9.8, 6.243], [-3.923, 13.719, 6.22], [-1.966, 13.725, 7.593], [1.973, 9.804, 7.61], [1.973, 5.886, 7.615], [-5.886, 9.816, 7.626], [-1.96, 5.89, 7.625], [-1.958, 9.79, 7.637], [-1.94, 11.779, 8.98], [-5.92, 7.835, 8.979], [-1.976, 3.919, 8.99], [2.014, 7.851, 8.995], [1.97, 3.94, 9.012], [-1.959, 7.832, 9.043], [-3.878, 11.794, 10.378], [-3.996, 7.814, 10.372], [0.074, 7.855, 10.368], [-0.024, 3.93, 10.368], [-0.002, 11.785, 10.405], [-3.904, 15.665, 10.468], [-3.952, 9.804, 11.665], [0.064, 5.892, 11.713], [-0.013, 9.812, 11.738], [-3.975, 5.888, 11.811], [0.068, 2.0, 11.777], [-3.866, 13.685, 11.875], [-1.934, 13.615, 13.362], [-2.022, 9.319, 13.377], [-1.91, 6.427, 13.319], [-5.792, 10.28, 13.505], [-1.95, 2.057, 13.468], [1.933, 5.426, 13.492], [-5.579, 7.824, 15.086], [-2.034, 11.52, 15.246], [1.621, 7.725, 15.286], [-1.906, 4.384, 15.304], [0.564, 4.43, 16.83], [-4.477, 11.155, 16.906], [-7.791, 7.819, 16.851], [-0.166, 9.64, 16.636], [-3.638, 6.351, 16.729], [-4.078, 13.492, 18.697], [-4.642, 9.104, 19.144], [-1.244, 12.747, 18.806], [0.828, 6.621, 18.828], [0.311, 2.113, 18.778], [-1.905, 8.094, 18.38], [-2.48, 3.422, 18.541], [-7.528, 7.433, 21.2], [-4.185, 10.747, 21.543], [-4.594, 6.549, 21.169], [1.612, 9.078, 20.678], [1.026, 4.373, 21.039], [-1.276, 10.258, 20.545], [-1.706, 5.848, 20.469], [2.076, 6.453, 23.028], [-6.532, 9.44, 23.256], [-3.118, 12.732, 23.49], [-0.717, 7.613, 22.728], [-1.245, 3.306, 22.742], [-3.573, 8.326, 23.435], [-4.184, 4.061, 23.021], [2.649, 8.931, 25.033], [-5.787, 12.006, 25.13], [-6.478, 7.263, 25.489], [-0.317, 9.566, 25.019], [-0.803, 5.47, 24.965], [-3.184, 10.434, 25.56], [-3.661, 5.914, 25.383]]}}, {"contact_face": "(110)", "contact_strains_percent": [5.5, -5.8], "area_angstrom2": 92.2, "formula": "Ge53Si48Sn55", "electron_barrier_eV": 0.78, "hole_barrier_eV": 0.25, "interface_energy_J_per_m2": 0.44, "k_mesh": [4, 2, 1], "largest_force_eV_per_angstrom": 0.043, "relaxation_settled": true, "thickest_mixed_layer_angstrom": 0.0, "contact_atoms": 55, "contact_atoms_over_3.6_angstrom_from_the_semiconductors": 42, "structure_from_the_learned_potential": {"lattice_angstrom": [[-7.841, 0.0, 0.0], [-3.921, -11.762, 0.0], [-3.897, 1.297, 41.451]], "species": ["Sn", "Sn", "Sn", "Sn", "Sn", "Sn", "Sn", "Sn", "Sn", "Sn", "Sn", "Sn", "Sn", "Sn", "Ge", "Ge", "Ge", "Ge", "Ge", "Si", "Si", "Si", "Si", "Si", "Si", "Ge", "Ge", "Ge", "Ge", "Ge", "Ge", "Si", "Si", "Si", "Si", "Si", "Si", "Ge", "Ge", "Ge", "Ge", "Ge", "Ge", "Si", "Si", "Si", "Si", "Si", "Si", "Ge", "Ge", "Ge", "Ge", "Ge", "Ge", "Si", "Si", "Si", "Si", "Si", "Si", "Ge", "Ge", "Ge", "Ge", "Ge", "Ge", "Si", "Si", "Si", "Si", "Si", "Si", "Ge", "Ge", "Ge", "Ge", "Ge", "Ge", "Si", "Si", "Si", "Si", "Si", "Si", "Ge", "Ge", "Ge", "Ge", "Ge", "Ge", "Si", "Si", "Si", "Si", "Si", "Si", "Ge", "Ge", "Ge", "Ge", "Ge", "Ge", "Si", "Si", "Si", "Si", "Si", "Si", "Ge", "Ge", "Ge", "Ge", "Ge", "Ge", "Sn", "Sn", "Sn", "Sn", "Sn", "Sn", "Sn", "Sn", "Sn", "Sn", "Sn", "Sn", "Sn", "Sn", "Sn", "Sn", "Sn", "Sn", "Sn", "Sn", "Sn", "Sn", "Sn", "Sn", "Sn", "Sn", "Sn", "Sn", "Sn", "Sn", "Sn", "Sn", "Sn", "Sn", "Sn", "Sn", "Sn", "Sn", "Sn", "Sn", "Sn"], "cartesian_positions_angstrom": [[-3.646, -0.61, -14.939], [-7.749, -6.264, -15.053], [-4.471, -8.795, -14.694], [-4.567, -12.124, -14.787], [-8.457, -3.412, -14.567], [-3.518, -3.654, -14.776], [-7.372, -9.391, -15.212], [-8.406, -7.643, -12.47], [-4.521, -0.161, -12.241], [-7.34, -3.875, -11.98], [-7.406, -0.027, -12.099], [-4.455, -3.93, -12.06], [-3.436, -7.879, -12.163], [-7.77, -9.732, -10.658], [-7.905, -5.943, -10.46], [-4.0, -1.954, -10.39], [-3.97, -5.929, -10.458], [-3.788, -9.8, -10.418], [-7.818, -1.917, -10.34], [-1.994, -1.939, -9.08], [-5.934, -5.973, -9.077], [-2.002, -5.832, -9.065], [-5.748, -9.795, -9.082], [-5.894, -1.95, -8.939], [-9.755, -9.782, -8.989], [-1.945, 0.011, -7.663], [-1.981, -3.89, -7.651], [-5.905, -3.982, -7.649], [-9.801, -7.8, -7.637], [-5.874, -7.88, -7.63], [-5.862, 0.026, -7.58], [-7.843, -7.838, -6.247], [-7.86, -3.925, -6.251], [-3.916, -7.837, -6.239], [-3.94, -3.926, -6.251], [-3.892, 0.007, -6.232], [-0.004, 0.002, -6.235], [-7.841, -5.881, -4.852], [-7.841, -1.96, -4.852], [-3.921, -5.881, -4.852], [-3.921, -1.96, -4.852], [-7.841, -9.802, -4.852], [-3.921, -9.802, -4.852], [-5.881, -9.802, -3.465], [-5.881, -5.881, -3.465], [-9.802, -9.802, -3.465], [-1.96, -5.881, -3.465], [-1.96, -1.96, -3.465], [-5.881, -1.96, -3.465], [-5.881, -7.841, -2.079], [-5.881, -3.921, -2.079], [-9.802, -7.841, -2.079], [-1.96, -3.921, -2.079], [-5.881, -11.762, -2.079], [-9.802, -11.762, -2.079], [-3.921, -11.762, -0.693], [-3.921, -7.841, -0.693], [-7.841, -11.762, -0.693], [-7.841, -7.841, -0.693], [-7.841, -3.921, -0.693], [-3.921, -3.921, -0.693], [-3.921, -9.802, 0.693], [-3.921, -5.881, 0.693], [-7.841, -9.802, 0.693], [-7.841, -5.881, 0.693], [-7.841, -1.96, 0.693], [-3.921, -1.96, 0.693], [-5.881, -1.96, 2.079], [-9.802, -9.802, 2.079], [-1.96, -1.96, 2.079], [-5.881, -9.802, 2.079], [-5.881, -5.881, 2.079], [-1.96, -5.881, 2.079], [-9.802, -11.762, 3.465], [-9.802, -7.841, 3.465], [-5.881, -11.762, 3.465], [-5.881, -7.841, 3.465], [-5.881, -3.921, 3.465], [-1.96, -3.921, 3.465], [-3.921, -3.921, 4.852], [-7.841, -11.762, 4.852], [-7.841, -3.921, 4.852], [-3.921, -11.762, 4.852], [-3.921, -7.841, 4.852], [-7.841, -7.841, 4.852], [-3.92, -1.962, 6.243], [-7.842, -9.804, 6.242], [-7.839, -1.964, 6.24], [-3.917, -9.802, 6.244], [-3.919, -5.882, 6.246], [-7.836, -5.88, 6.245], [-5.88, -9.832, 7.626], [-1.957, -1.955, 7.631], [-9.795, -5.906, 7.637], [-5.878, -5.859, 7.638], [-5.883, -1.99, 7.63], [-9.8, -9.79, 7.646], [-1.956, -3.935, 8.994], [-5.883, -7.851, 8.969], [-1.952, -0.014, 9.053], [-5.886, -0.017, 8.987], [-9.791, -7.843, 9.076], [-5.872, -3.917, 9.076], [0.043, -0.035, 10.435], [-3.863, -3.91, 10.45], [-7.77, -7.844, 10.445], [-3.961, -0.025, 10.406], [-7.885, -3.928, 10.436], [-3.982, -7.846, 10.419], [-3.904, -9.818, 11.776], [-7.838, -1.989, 11.832], [-7.738, -5.871, 11.816], [-3.953, -5.89, 11.802], [-7.774, -9.846, 11.773], [-3.848, -1.942, 11.824], [-9.755, -9.324, 13.381], [-5.832, -2.568, 13.409], [-9.771, -6.472, 13.335], [-5.854, -5.497, 13.635], [-5.847, -10.189, 13.518], [-1.931, -1.478, 13.573], [-6.669, -8.11, 15.575], [-2.67, -2.913, 16.093], [-2.967, 0.476, 16.255], [-6.188, -1.174, 15.932], [-10.281, -10.058, 16.08], [-10.102, -5.782, 16.092], [-7.019, -5.068, 16.433], [-8.562, -6.538, 18.61], [-4.588, -4.828, 18.158], [-8.14, -2.477, 17.689], [-8.214, -9.394, 18.112], [-4.182, -7.828, 17.058], [-4.428, -1.636, 18.226], [-8.501, 0.393, 18.162], [-10.937, -8.128, 19.822], [-6.303, -6.086, 20.519], [-2.3, -4.293, 20.057], [-10.018, -11.099, 19.936], [-5.941, -9.432, 20.223], [-6.382, -2.99, 20.117], [-2.294, -1.088, 20.345], [-7.769, -8.145, 22.435], [-3.656, -6.072, 22.048], [-8.404, -5.015, 22.702], [-4.052, 0.534, 22.151], [-4.076, -10.638, 22.38], [-4.28, -2.822, 22.43], [-8.162, -2.053, 22.328], [-10.461, -8.381, 23.469], [-6.191, -7.902, 24.878], [-8.802, -4.785, 25.633], [-6.042, -0.801, 23.979], [-6.084, -10.91, 24.692], [-5.622, -5.06, 24.066], [-2.384, -2.16, 24.659]]}, "structure_relaxed_in_r2scan": {"lattice_angstrom": [[-7.841, 0.0, 0.0], [-3.921, -11.762, 0.0], [-3.87, 1.31, 41.415]], "species": ["Sn", "Sn", "Sn", "Sn", "Sn", "Sn", "Sn", "Sn", "Sn", "Sn", "Sn", "Sn", "Sn", "Sn", "Ge", "Ge", "Ge", "Ge", "Ge", "Si", "Si", "Si", "Si", "Si", "Si", "Ge", "Ge", "Ge", "Ge", "Ge", "Ge", "Si", "Si", "Si", "Si", "Si", "Si", "Ge", "Ge", "Ge", "Ge", "Ge", "Ge", "Si", "Si", "Si", "Si", "Si", "Si", "Ge", "Ge", "Ge", "Ge", "Ge", "Ge", "Si", "Si", "Si", "Si", "Si", "Si", "Ge", "Ge", "Ge", "Ge", "Ge", "Ge", "Si", "Si", "Si", "Si", "Si", "Si", "Ge", "Ge", "Ge", "Ge", "Ge", "Ge", "Si", "Si", "Si", "Si", "Si", "Si", "Ge", "Ge", "Ge", "Ge", "Ge", "Ge", "Si", "Si", "Si", "Si", "Si", "Si", "Ge", "Ge", "Ge", "Ge", "Ge", "Ge", "Si", "Si", "Si", "Si", "Si", "Si", "Ge", "Ge", "Ge", "Ge", "Ge", "Ge", "Sn", "Sn", "Sn", "Sn", "Sn", "Sn", "Sn", "Sn", "Sn", "Sn", "Sn", "Sn", "Sn", "Sn", "Sn", "Sn", "Sn", "Sn", "Sn", "Sn", "Sn", "Sn", "Sn", "Sn", "Sn", "Sn", "Sn", "Sn", "Sn", "Sn", "Sn", "Sn", "Sn", "Sn", "Sn", "Sn", "Sn", "Sn", "Sn", "Sn", "Sn"], "cartesian_positions_angstrom": [[-3.643, -0.634, -14.898], [-7.756, -6.265, -15.011], [-4.43, -8.793, -14.682], [-4.558, -12.137, -14.806], [-8.484, -3.461, -14.512], [-3.55, -3.666, -14.757], [-7.271, -9.452, -15.239], [-8.437, -7.621, -12.457], [-4.57, -0.173, -12.238], [-7.322, -3.875, -11.952], [-7.43, -0.043, -12.104], [-4.476, -3.911, -12.053], [-3.448, -7.856, -12.154], [-7.759, -9.739, -10.678], [-7.885, -5.941, -10.441], [-4.0, -1.943, -10.372], [-3.961, -5.907, -10.445], [-3.8, -9.798, -10.421], [-7.835, -1.918, -10.326], [-1.999, -1.946, -9.058], [-5.916, -5.959, -9.056], [-1.995, -5.848, -9.058], [-5.756, -9.795, -9.077], [-5.9, -1.948, -8.939], [-9.75, -9.791, -9.008], [-1.952, 0.009, -7.661], [-1.989, -3.903, -7.643], [-5.906, -3.966, -7.645], [-9.801, -7.815, -7.646], [-5.866, -7.871, -7.626], [-5.855, 0.022, -7.59], [-7.84, -7.844, -6.248], [-7.86, -3.927, -6.248], [-3.909, -7.841, -6.238], [-3.944, -3.928, -6.246], [-3.894, 0.009, -6.232], [0.001, 0.007, -6.242], [-7.841, -5.881, -4.852], [-7.841, -1.96, -4.852], [-3.921, -5.881, -4.852], [-3.921, -1.96, -4.852], [-7.841, -9.802, -4.852], [-3.921, -9.802, -4.852], [-5.881, -9.802, -3.465], [-5.881, -5.881, -3.465], [-9.802, -9.802, -3.465], [-1.96, -5.881, -3.465], [-1.96, -1.96, -3.465], [-5.881, -1.96, -3.465], [-5.881, -7.841, -2.079], [-5.881, -3.921, -2.079], [-9.802, -7.841, -2.079], [-1.96, -3.921, -2.079], [-5.881, -11.762, -2.079], [-9.802, -11.762, -2.079], [-3.921, -11.762, -0.693], [-3.921, -7.841, -0.693], [-7.841, -11.762, -0.693], [-7.841, -7.841, -0.693], [-7.841, -3.921, -0.693], [-3.921, -3.921, -0.693], [-3.921, -9.802, 0.693], [-3.921, -5.881, 0.693], [-7.841, -9.802, 0.693], [-7.841, -5.881, 0.693], [-7.841, -1.96, 0.693], [-3.921, -1.96, 0.693], [-5.881, -1.96, 2.079], [-9.802, -9.802, 2.079], [-1.96, -1.96, 2.079], [-5.881, -9.802, 2.079], [-5.881, -5.881, 2.079], [-1.96, -5.881, 2.079], [-9.802, -11.762, 3.465], [-9.802, -7.841, 3.465], [-5.881, -11.762, 3.465], [-5.881, -7.841, 3.465], [-5.881, -3.921, 3.465], [-1.96, -3.921, 3.465], [-3.921, -3.921, 4.852], [-7.841, -11.762, 4.852], [-7.841, -3.921, 4.852], [-3.921, -11.762, 4.852], [-3.921, -7.841, 4.852], [-7.841, -7.841, 4.852], [-3.925, -1.961, 6.244], [-7.849, -9.802, 6.25], [-7.846, -1.965, 6.242], [-3.919, -9.799, 6.245], [-3.919, -5.882, 6.246], [-7.846, -5.882, 6.246], [-5.88, -9.824, 7.633], [-1.966, -1.957, 7.636], [-9.804, -5.911, 7.651], [-5.883, -5.861, 7.634], [-5.889, -1.981, 7.636], [-9.81, -9.777, 7.655], [-1.97, -3.934, 8.998], [-5.888, -7.841, 8.975], [-1.968, -0.013, 9.057], [-5.904, -0.005, 8.988], [-9.802, -7.841, 9.113], [-5.884, -3.92, 9.072], [0.023, -0.019, 10.441], [-3.884, -3.923, 10.444], [-7.765, -7.84, 10.453], [-3.979, -0.012, 10.397], [-7.895, -3.921, 10.427], [-4.008, -7.837, 10.449], [-3.934, -9.816, 11.803], [-7.812, -1.979, 11.822], [-7.774, -5.854, 11.817], [-3.958, -5.877, 11.841], [-7.795, -9.843, 11.777], [-3.892, -1.944, 11.787], [-9.771, -9.302, 13.355], [-5.825, -2.493, 13.431], [-9.773, -6.468, 13.344], [-5.892, -5.415, 13.584], [-5.887, -10.297, 13.506], [-1.95, -1.522, 13.473], [-6.67, -8.072, 15.41], [-2.554, -2.822, 16.07], [-2.989, 0.386, 16.214], [-6.063, -1.097, 15.946], [-10.17, -9.981, 16.071], [-10.153, -5.754, 16.087], [-6.93, -5.049, 16.408], [-8.61, -6.528, 18.519], [-4.538, -4.816, 18.088], [-8.002, -2.55, 17.703], [-8.042, -9.316, 18.001], [-4.199, -7.878, 16.9], [-4.4, -1.734, 18.281], [-8.427, 0.365, 18.032], [-11.152, -8.077, 19.698], [-6.437, -5.977, 20.51], [-2.292, -4.328, 20.046], [-9.979, -10.887, 19.812], [-5.932, -9.598, 20.233], [-6.377, -3.009, 20.214], [-2.215, -1.079, 20.295], [-7.644, -8.22, 22.427], [-3.766, -6.082, 21.951], [-8.491, -5.074, 22.666], [-4.1, 0.487, 22.067], [-3.954, -10.688, 22.282], [-4.181, -2.735, 22.352], [-8.216, -2.109, 22.308], [-10.437, -8.314, 23.356], [-6.071, -7.864, 24.895], [-8.806, -4.794, 25.603], [-6.068, -0.834, 23.939], [-6.0, -10.85, 24.711], [-5.619, -4.966, 24.084], [-2.358, -2.11, 24.729]]}}], "run_times": ["structure search with the learned potential PET-MAD, 5 runs (105 to 170 atoms): 404 to 710 s each on 16 vCPUs (AMD EPYC, Intel Xeon).", "r²SCAN relaxation in our DFT code, 4 runs (133 to 170 atoms): 127 to 414 s each on 16 vCPUs (AMD EPYC, Intel Xeon).", "r²SCAN single point in our DFT code (133 atoms): 1,088 s on 16 vCPUs (AMD EPYC).", "r²SCAN single point in our DFT code, 2 runs (156 to 170 atoms): 119 to 146 s each on 60 vCPUs (AMD EPYC).", "r²SCAN single point in our DFT code (156 atoms): 133 s on 16 vCPUs (AMD EPYC)."]}